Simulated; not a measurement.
{"formula": "Cd2Ge2As3P", "space_group": "C2", "property": "band gap under pressure", "method": {"name": "r²SCAN+rVV10, from cells of slightly less and more volume with the shape and atoms relaxed, at 0 K", "program": "dft", "known_error": "In our tests of r²SCAN on nine mostly stiff crystals without moments, the gap's dE/d ln V was on average 1.0 eV from the measured one and its dE/dP 7 meV per GPa, though a soft crystal's error per GPa can be many times that."}, "caution": "The crystal's structure or ground state is in some doubt; see the notes after the results.", "structure": {"cell": {"a": 12.543, "b": 5.92, "c": 5.877, "beta": 117.45}, "sites": [["Cd", "4c", 0.1205, 0, 0.8615], ["Ge", "4c", 0.1236, 0.5127, 0.3783], ["As", "2a", 0, 0.2883, 0], ["As", "4c", 0.2503, 0.2605, 0.7241], ["P", "2b", 0, 0.7231, 0.5]], "relaxed_in": "r²SCAN+rVV10", "starting_structure": "a calculated one from the Open Quantum Materials Database"}, "values": {"gap_slope_with_pressure_meV_per_GPa": 87.8, "gap_slope_with_log_volume_eV": -5.89, "least_direct_gap_slope_with_log_volume_eV": -5.89, "hydrostatic_bulk_modulus_GPa": 67.0}, "ground_state": {"method": "r²SCAN+rVV10", "program": "dft", "energy_above_hull_meV_per_atom": 2, "band_gap_eV": 0.44, "magnetic_order": "none"}, "notes_on_the_results": {"notes": ["With 2% less and more volume (steps of 0.02 in ln V), and the shape and atoms relaxed, the pressure changes by +1.40 and −1.28 GPa, which is a bulk modulus of 67.0 GPa. Each 1% of volume changes a by 0.37%, b by 0.29% and c by 0.32%, and the angles too.", "The r²SCAN+rVV10 gap changes by +119 meV when squeezed and by −116 meV when stretched, so dE/d ln V is −5.89 eV and dE/dP is 87.8 meV per GPa.", "The gap stays direct, so the least direct gap has nearly the same slope.", "The remaining notes are on the crystal's structure and ground state.", "In r²SCAN+rVV10, a gap as narrow as this crystal's is often half the real one, or less."]}, "run_times": {"this_property": ["r²SCAN+rVV10 relaxation in a fixed cell, 7 runs (8 atoms, 200 k-points): from 16 s (1 step) to 1.7 min (5 steps) on 16 vCPUs, summing to 6.0 min.", "r²SCAN+rVV10 single point with band energies (8 atoms, 135 k-points, bands at 49 k-points): 43 s on 4 vCPUs (Intel Xeon).", "r²SCAN+rVV10 single point with band energies, 2 runs (8 atoms, 135 k-points, bands at 49 k-points): 9 to 12 s each on 16 vCPUs (AMD EPYC).", "Together these used 1.8 vCPU-hours."]}}